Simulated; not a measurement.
{"material": "amorphous SiO₂/largely crystalline HfO₂ with an oxide layer of Ce, at 3.6×10¹⁴ cations/cm²", "family": "thinner and thicker dipole layers between amorphous silica and largely crystalline hafnia", "design": {"dopant": "Ce", "codopant": null, "share": 50, "cations": 4}, "added_cations_1e14_per_cm2": {"Ce": 3.63}, "method": "Learned potentials made this structure. NEP89 quenched the two films, and PET-MAD relaxed them, and then, with every mass set to 25 u, melted the middle of the stack at 5000 K, held it at 3200 K for 4.5 ps, cooled it to 1400 K in 9 ps and then to 100 K, and relaxed it. r²SCAN at 500 eV (PAW, Γ point, dipole correction) then relaxed it for up to 12 steps, towards 0.12 eV/Å. Atoms tagged 0 stayed where the potentials put them, and those tagged 2 moved as one body. The undoped stacks' and crystalline oxides' values were calculated beforehand in the DFT code, with the same PAW files. A threshold shift is the vacuum step of a blank, which is the same stack with a layer of HfO₂, less this stack's. The blank's layer has as many cations as this one. What HSE06 adds to the blank is taken from a blank with eight. No cell was tested for whether bonds still join the silica to the hafnia.", "check_against_measurements": "At this dose the method failed its check. With La, Al and Y, mean shifts from the blank were 0.165 V off, where predicting no shift gives 0.166, though the three came out in the measured order. From the stack with no layer, which wasn't the check's zero, they were 0.05 V off. The measured values were interpolated or scaled from other doses, and the other elements and quantities are unchecked at this one. No measured shift was compared for Ce.", "limits": "There is no silicon channel, gate metal or fixed charge, and the layer was put at the interface by hand. The potentials have no explicit long-range electrostatics. PET-MAD's energies favour large dipoles more than r²SCAN's do, so it probably exaggerates differences between layers. The slab's free faces can set its gap. The melt's height is fixed by an assumed volume for each oxide, which the added thickness mostly repeats.", "note": "This is one small glass. Its step scatters from glass to glass by 0.6 to 1.2 V, depending on the layer, so only the mean of many is a prediction. A state's shares are as the DFT code divides it among the atoms, and another division would give other shares.", "zero_of_the_shifts": "The blank only adds HfO₂ to HfO₂, which should shift nothing, yet its vacuum step lies 0.21 ± 0.05 V from that of the stack with no layer, for an unknown cause. So the zero of these shifts is unsure by about that much, and those from the blank were mostly more negative than the measured ones.", "threshold_shift_of_all_cells_V": {"mean": -0.343, "standard_error": 0.061, "cells": 125, "mean_from_the_stack_with_no_layer": -0.133}, "r2SCAN": {"vacuum_step_hafnia_less_silica_eV": -1.456, "slab_gap_eV": 1.133, "highest_filled_state_shares": {"O": 0.96, "Si": 0.02, "Hf": 0.02, "Ce": 0.01}, "lowest_empty_state_shares": {"O": 0.05, "Si": 0.0, "Hf": 0.0, "Ce": 0.95}, "threshold_shift_V": -0.397, "largest_force_left_eV_per_angstrom": 0.074, "dopants": {"Ce": {"effective_coordination_number": 4.83, "oxygen_bond_angstrom": 2.219, "share_of_its_oxygens_on_Si": 0.59, "share_of_its_oxygens_on_Hf": 0.53}}, "Si_O_Si_bridges": 40, "oxygens_on_one_Si": 16, "O_O_bonds": 0}, "structure_from_the_learned_potentials": {"cell_angstrom": [10.5, 10.5, 28.0], "elements": "O O O O Si O Si O O O O O Si O O Si Si Si O Si Si O O O Si O Si O O Si O O O Si O O O O O Si Si O O Si O O O O O Si Si O O O O O O Si Si O Si O O O Si Si O O Si O O Si O O Hf Hf O O O O O O O O O Hf Hf O Hf O Hf Hf Hf Hf O O Hf O Hf O O O O O O O O Hf Hf O Hf Hf Hf O O O Hf O O O O O O Hf O Hf O O O O O O Hf Hf O O O Hf O O O O Hf Hf O Ce Ce O O Ce O O O O Ce O", "tags": "101100001101111010111001000011101101111100010001011101000000111001010010112112121122211212111222212212111212222211222221211211111212212111122212111111111111", "positions_angstrom": [[1.928, 8.792, 12.454], [8.443, 6.073, 7.792], [9.715, 8.443, 11.897], [4.136, 8.228, 10.13], [9.724, 2.888, 8.274], [2.887, 0.908, 7.978], [4.263, 3.494, 6.946], [10.034, 6.24, 5.782], [0.784, 9.29, 10.087], [0.233, 0.279, 12.376], [4.219, 4.968, 6.279], [1.485, 0.606, 14.787], [3.448, 1.786, 9.232], [7.545, 4.329, 9.551], [3.082, 4.337, 11.953], [7.697, 0.242, 5.803], [2.876, 2.71, 11.962], [8.454, 5.959, 6.159], [6.578, 1.987, 10.165], [6.491, 3.777, 15.366], [0.044, 6.243, 14.013], [3.634, 6.554, 8.141], [2.22, 6.694, 5.976], [4.636, 8.971, 13.882], [1.938, 1.7, 6.892], [7.77, 4.581, 5.569], [6.352, 8.117, 6.063], [4.83, 7.526, 5.918], [9.084, 6.326, 10.445], [5.926, 0.564, 10.523], [6.857, 2.224, 14.976], [3.028, 2.708, 6.19], [8.906, 8.8, 8.94], [8.775, 5.364, 9.201], [8.655, 2.882, 7.086], [9.102, 2.15, 9.618], [5.283, 7.083, 17.134], [5.91, 4.6, 14.118], [2.472, 2.195, 10.462], [7.869, 2.93, 10.376], [7.491, 9.409, 8.446], [9.236, 10.458, 5.36], [0.541, 7.594, 7.877], [0.588, 9.312, 11.739], [6.641, 9.567, 5.331], [3.904, 3.24, 8.538], [10.012, 4.357, 8.908], [6.691, 9.844, 9.768], [6.643, 8.289, 7.646], [3.766, 6.693, 9.736], [2.456, 5.831, 12.008], [3.217, 6.541, 15.569], [7.672, 0.173, 7.437], [0.624, 7.674, 14.522], [0.144, 10.117, 7.644], [0.609, 8.67, 5.476], [5.844, 3.1, 6.775], [0.024, 8.908, 8.725], [0.727, 7.261, 6.277], [7.322, 1.73, 5.251], [8.777, 7.133, 11.845], [5.46, 3.95, 16.67], [4.95, 5.846, 10.528], [1.306, 0.767, 5.719], [0.179, 10.134, 6.014], [0.615, 1.284, 13.608], [0.671, 2.4, 7.692], [9.133, 6.315, 13.196], [3.73, 6.478, 6.543], [7.495, 7.1, 5.517], [4.484, 0.734, 9.856], [7.357, 3.101, 6.157], [10.027, 3.274, 17.126], [9.798, 1.844, 14.381], [7.466, 7.088, 22.321], [0.969, 3.368, 18.483], [7.922, 6.856, 16.85], [8.613, 1.838, 22.749], [5.122, 1.891, 19.134], [8.94, 3.589, 20.936], [7.377, 8.965, 18.303], [1.963, 1.468, 17.784], [3.363, 5.334, 22.746], [0.966, 3.585, 20.743], [0.927, 8.837, 22.701], [8.729, 1.864, 16.068], [2.629, 7.997, 14.263], [8.615, 8.836, 22.749], [6.356, 3.53, 18.588], [6.214, 3.59, 20.736], [3.839, 8.476, 17.505], [2.892, 0.742, 16.123], [1.028, 7.292, 18.659], [7.466, 3.588, 22.322], [3.369, 8.841, 22.745], [6.173, 8.839, 22.69], [4.805, 8.84, 21.216], [3.578, 6.722, 12.807], [10.057, 8.838, 21.227], [3.368, 1.838, 22.745], [7.349, 1.791, 17.844], [3.685, 3.588, 20.928], [5.938, 0.011, 12.048], [7.708, 10.359, 15.574], [2.095, 9.142, 18.412], [3.689, 7.088, 20.936], [10.309, 1.825, 19.238], [4.805, 1.84, 21.215], [7.469, 0.086, 22.322], [0.924, 1.839, 22.704], [10.056, 1.839, 21.228], [2.218, 3.586, 22.326], [6.138, 0.178, 18.521], [4.195, 1.529, 14.924], [8.938, 7.091, 20.931], [6.168, 5.339, 22.693], [2.218, 7.088, 22.326], [6.215, 7.086, 20.734], [0.968, 7.091, 20.742], [5.111, 5.236, 18.991], [3.688, 0.091, 20.929], [4.457, 2.401, 12.256], [10.151, 8.84, 19.111], [2.223, 0.087, 22.327], [2.338, 6.304, 10.459], [6.658, 6.904, 18.527], [7.949, 4.041, 16.027], [9.886, 0.268, 17.029], [7.182, 7.395, 11.936], [0.921, 5.342, 22.694], [10.308, 5.259, 15.244], [8.611, 5.341, 22.745], [4.802, 5.337, 21.218], [3.877, 5.395, 17.041], [6.172, 1.841, 22.689], [4.948, 8.911, 19.141], [0.09, 5.298, 18.882], [9.342, 5.302, 16.987], [7.706, 5.079, 18.612], [8.941, 0.088, 20.936], [0.967, 0.087, 20.746], [6.216, 0.087, 20.736], [0.653, 0.113, 18.622], [10.052, 5.341, 21.221], [7.682, 3.413, 11.902], [5.646, 4.279, 12.009], [5.786, 0.344, 14.392], [4.819, 10.383, 17.009], [2.491, 4.101, 17.481], [5.229, 8.213, 11.896], [10.412, 7.17, 17.069], [1.655, 2.387, 12.955], [2.888, 6.748, 18.235], [1.114, 5.735, 12.867], [8.879, 8.811, 16.676], [2.851, 9.238, 15.876]]}, "structure_after_r2SCAN": {"cell_angstrom": [10.5, 10.5, 28.0], "elements": "O O O O Si O Si O O O O O Si O O Si Si Si O Si Si O O O Si O Si O O Si O O O Si O O O O O Si Si O O Si O O O O O Si Si O O O O O O Si Si O Si O O O Si Si O O Si O O Si O O Hf Hf O O O O O O O O O Hf Hf O Hf O Hf Hf Hf Hf O O Hf O Hf O O O O O O O O Hf Hf O Hf Hf Hf O O O Hf O O O O O O Hf O Hf O O O O O O Hf Hf O O O Hf O O O O Hf Hf O Ce Ce O O Ce O O O O Ce O", "tags": "101100001101111010111001000011101101111100010001011101000000111001010010112112121122211212111222212212111212222211222221211211111212212111122212111111111111", "positions_angstrom": [[1.881, 8.795, 12.436], [8.443, 6.073, 7.792], [9.68, 8.463, 11.888], [4.069, 8.23, 10.117], [9.724, 2.888, 8.274], [2.887, 0.908, 7.978], [4.263, 3.494, 6.946], [10.034, 6.24, 5.782], [0.796, 9.269, 10.073], [0.21, 0.305, 12.265], [4.219, 4.968, 6.279], [1.457, 0.549, 14.67], [3.442, 1.786, 9.218], [7.552, 4.312, 9.561], [3.086, 4.313, 11.901], [7.697, 0.242, 5.803], [2.841, 2.698, 11.912], [8.454, 5.959, 6.159], [6.587, 1.995, 10.225], [6.47, 3.692, 15.214], [-0.006, 6.16, 13.926], [3.634, 6.554, 8.141], [2.22, 6.694, 5.976], [4.6, 8.902, 13.835], [1.938, 1.7, 6.892], [7.77, 4.581, 5.569], [6.352, 8.117, 6.063], [4.83, 7.526, 5.918], [9.084, 6.347, 10.408], [5.92, 0.559, 10.523], [6.844, 2.152, 14.804], [3.028, 2.708, 6.19], [8.904, 8.808, 8.952], [8.774, 5.36, 9.189], [8.655, 2.882, 7.086], [9.116, 2.136, 9.615], [5.235, 6.967, 16.949], [5.905, 4.555, 13.981], [2.431, 2.181, 10.422], [7.907, 2.915, 10.385], [7.491, 9.409, 8.446], [9.236, 10.458, 5.36], [0.541, 7.594, 7.877], [0.559, 9.316, 11.702], [6.641, 9.567, 5.331], [3.904, 3.24, 8.538], [10.012, 4.357, 8.908], [6.682, 9.847, 9.762], [6.643, 8.289, 7.646], [3.741, 6.692, 9.718], [2.426, 5.791, 11.936], [3.134, 6.391, 15.391], [7.672, 0.173, 7.437], [0.55, 7.593, 14.452], [0.144, 10.117, 7.644], [0.609, 8.67, 5.476], [5.844, 3.1, 6.775], [0.024, 8.908, 8.725], [0.727, 7.261, 6.277], [7.322, 1.73, 5.251], [8.755, 7.147, 11.797], [5.429, 3.838, 16.499], [4.939, 5.856, 10.494], [1.306, 0.767, 5.719], [0.179, 10.134, 6.014], [0.592, 1.273, 13.52], [0.671, 2.4, 7.692], [9.086, 6.274, 13.116], [3.73, 6.478, 6.543], [7.495, 7.1, 5.517], [4.49, 0.751, 9.842], [7.357, 3.101, 6.157], [9.997, 3.165, 16.985], [9.765, 1.814, 14.266], [7.463, 6.958, 22.144], [0.955, 3.24, 18.328], [7.883, 6.754, 16.681], [8.611, 1.708, 22.571], [5.111, 1.767, 18.955], [8.937, 3.46, 20.758], [7.374, 8.861, 18.129], [1.944, 1.347, 17.643], [3.36, 5.204, 22.569], [0.963, 3.455, 20.566], [0.924, 8.708, 22.524], [8.714, 1.785, 15.952], [2.55, 7.917, 14.188], [8.612, 8.706, 22.572], [6.326, 3.429, 18.424], [6.211, 3.46, 20.559], [3.803, 8.364, 17.378], [2.87, 0.653, 15.997], [1.006, 7.165, 18.503], [7.463, 3.458, 22.145], [3.366, 8.712, 22.568], [6.17, 8.71, 22.513], [4.802, 8.71, 21.038], [3.527, 6.711, 12.71], [10.054, 8.709, 21.049], [3.365, 1.709, 22.567], [7.327, 1.681, 17.681], [3.682, 3.458, 20.75], [5.898, -0.014, 12.036], [7.667, 10.271, 15.457], [2.086, 9.007, 18.319], [3.687, 6.959, 20.758], [10.29, 1.693, 19.063], [4.802, 1.71, 21.038], [7.466, -0.043, 22.145], [0.921, 1.71, 22.526], [10.054, 1.709, 21.05], [2.216, 3.457, 22.148], [6.131, 0.069, 18.354], [4.176, 1.493, 14.847], [8.935, 6.961, 20.753], [6.166, 5.209, 22.516], [2.216, 6.958, 22.149], [6.213, 6.957, 20.557], [0.965, 6.961, 20.564], [5.078, 5.117, 18.81], [3.686, -0.039, 20.751], [4.42, 2.372, 12.188], [10.127, 8.721, 18.924], [2.22, -0.042, 22.15], [2.307, 6.251, 10.389], [6.611, 6.811, 18.342], [7.915, 3.953, 15.893], [9.864, 0.158, 16.858], [7.17, 7.43, 11.874], [0.918, 5.213, 22.517], [10.266, 5.132, 15.116], [8.608, 5.211, 22.568], [4.799, 5.208, 21.04], [3.827, 5.271, 16.858], [6.17, 1.711, 22.512], [4.967, 8.774, 18.96], [0.077, 5.17, 18.728], [9.307, 5.194, 16.866], [7.673, 4.979, 18.453], [8.938, -0.042, 20.759], [0.964, -0.043, 20.569], [6.213, -0.042, 20.559], [0.635, -0.012, 18.462], [10.05, 5.212, 21.044], [7.733, 3.418, 11.905], [5.638, 4.188, 11.892], [5.772, 0.26, 14.366], [4.803, 10.268, 16.835], [2.476, 3.947, 17.305], [5.186, 8.197, 11.869], [10.368, 7.038, 16.931], [1.628, 2.4, 12.913], [2.855, 6.621, 18.048], [1.075, 5.694, 12.773], [8.878, 8.693, 16.512], [2.77, 9.142, 15.786]]}, "run_times": ["melt and quench of 2 cells with the learned potential PET-MAD, 64 runs (156 atoms): 2,606 to 5,207 s each on 4 vCPUs (AMD EPYC, Intel Xeon).", "r²SCAN relaxation, 128 runs (156 atoms): 310 to 4,120 s each on 16 vCPUs (AMD EPYC, Intel Xeon).", "HSE06 single point, 4 runs (156 atoms): 414 to 1,351 s each on 16 vCPUs (AMD EPYC)."]}